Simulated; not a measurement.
{"formula": "BaSi7N10", "space_group": "Pc", "property": "point defect", "of": {"defect": "Si on N's site", "site": ["N", "2a", 0.2154, 0.159, 0.3417]}, "method": {"name": "HSE06 supercell at one k-point, with the atoms held where r²SCAN left them after a search in PBEsol, and corrected for its size", "program": "VASP 6.6.1, with our DFT code for the band gap and the permittivities, and pydefect 0.10.1 for the correction", "known_error": "This sort of defect wasn't checked systematically, but donors' levels deeper than 0.1 eV were 0.3 eV from measured ones on average, and anion vacancies' 0.5 eV."}, "notes": ["Only the nearest neighbours are listed, so longer bonds may be left out.", "The remaining notes are on the crystal's structure and ground state.", "The gap in r²SCAN is typically 20 to 30% too narrow, by our tests."], "caution": "Some of these results are doubtful; see the notes after them.", "structure": {"cell": {"a": 6.873, "b": 6.718, "c": 9.626, "beta": 106.22}, "sites": [["Ba", "2a", 0.0003, 0.0947, 0.0009], ["Si", "2a", 0.1103, 0.3759, 0.3648], ["Si", "2a", 0.2932, 0.3655, 0.6798], ["Si", "2a", 0.4202, 0.0269, 0.3442], ["Si", "2a", 0.476, 0.3713, 0.9851], ["Si", "2a", 0.603, 0.0276, 0.6563], ["Si", "2a", 0.6635, 0.3814, 0.2888], ["Si", "2a", 0.8508, 0.3939, 0.5996], ["N", "2a", 0.0718, 0.3885, 0.5407], ["N", "2a", 0.2154, 0.159, 0.3417], ["N", "2a", 0.2559, 0.4156, 0.8487], ["N", "2a", 0.3913, 0.1324, 0.6963], ["N", "2a", 0.4616, 0.4629, 0.1487], ["N", "2a", 0.5137, 0.1171, 0.0003], ["N", "2a", 0.6379, 0.1307, 0.307], ["N", "2a", 0.6744, 0.4996, 0.9486], ["N", "2a", 0.8009, 0.1678, 0.6546], ["N", "2a", 0.881, 0.4223, 0.2352]], "relaxed_in": "r²SCAN", "starting_structure": "a calculated one from the Materials Project"}, "values": {"host_band_gap_eV": 5.27, "stable_charges": [3, 2, 1, 0, -1], "further_charges_may_be_stable": true, "transition_levels": [{"charges": "+3/+2", "above_valence_band_eV": 0.53, "below_conduction_band_eV": 4.74}, {"charges": "+2/+1", "above_valence_band_eV": 1.15, "below_conduction_band_eV": 4.13}, {"charges": "+1/0", "above_valence_band_eV": 2.07, "below_conduction_band_eV": 3.21}, {"charges": "0/-1", "above_valence_band_eV": 3.08, "below_conduction_band_eV": 2.2}]}, "ground_state": {"method": "r²SCAN", "program": "our DFT code", "energy_above_hull_meV_per_atom": 0, "magnetic_order": "none"}, "notes_on_the_results": {"notes": ["Charges from +3 to −1 were calculated, in a supercell of 72 atoms whose images lie 9.6 Å apart. There, at one mean-value k-point, away from Γ, VASP relaxed 19 defect structures with PBEsol, and then, with r²SCAN, the best at each charge that the defect held. A relaxation stops, often at its first step in the second functional, once it is predicted to gain under 4 meV more in the first or 8 meV in the second, and that gain is counted. One that runs out of steps may have up to 50 meV left. The size correction (after Kumagai and Oba) uses a static permittivity of 10.6 to 13.8 by axis. Of three sites it is on the one that is lowest at a charge of −1, by 0.82 and 1.78 eV in PBEsol. Its other charges were started only there, and on another site its levels may differ. Of the ten sites that N has, only three were calculated.", "VASP then ran HSE06 on five of the defect's structures and on the perfect cell, with the atoms held. Those are the states that were stable in r²SCAN or might become so, and the hybrid hasn't tested any other charge. The valence-band top is the perfect cell's highest level, moved by r²SCAN's step from its k-point to the true top, and the gap of 5.3 eV is HSE06's by our DFT code.", "As the Fermi level rises through the gap, the defect's charge seems to go from +3 to +2, then +1, then 0, then −1. (+3/+2) lies 0.53 eV above the valence-band top and 4.74 eV below the conduction-band bottom. (+2/+1) lies 1.15 eV above the valence-band top and 4.13 eV below the conduction-band bottom. (+1/0) lies 2.07 eV above the valence-band top and 3.21 eV below the conduction-band bottom. (0/−1) lies 3.08 eV above the valence-band top and 2.20 eV below the conduction-band bottom.", "Counting from the valence-band top, the study from r²SCAN's energies, in the same gap, has (+3/+2) at 0.61 eV; (+2/+1) at 1.30 eV; (+1/0) at 1.96 eV; (0/−1) at 3.14 eV.", "At a charge of −1, it has 2 Si at 2.15 Å and 2 Ba at 3.07 to 3.11 Å, where N had 2 Si at 1.66 Å and 2 Ba at 2.95 to 3.23 Å, and lies 0.7 Å off the site. At a charge of 0, with one unpaired electron and 59% of the atoms' spin on one Si, it has 2 Si at 2.20 Å and 1 Ba at 3.06 Å, where N had 2 Si at 1.66 Å and 1 Ba at 2.95 Å, and lies 0.6 Å off the site. At a charge of +1, it has 1 N at 2.08 Å and 2 Si at 2.20 to 2.23 Å, where N had 2 Si at 1.66 Å, and lies 1.0 Å off the site. At a charge of +2, with one unpaired electron and 58% of the atoms' spin on one Si, it has 1 N at 1.95 Å and 1 Si at 2.37 Å, where N had 2 Si at 1.66 Å (of which 1 Si is now 2.42 Å away), and lies 1.2 Å off the site. At a charge of +3, it has 1 N at 1.81 Å, where N had 2 Si at 1.66 Å (of which 2 Si are now 2.44 to 2.52 Å away), and lies 1.3 Å off the site, and 2 Ba atoms have moved 0.6 to 0.7 Å away from the defect's site.", "The study in r²SCAN has these doubts, which the hybrid hasn't tested. A separate search, for the crystal's doping limits, found this defect lower, with a formation energy at the valence-band top of −1.65 eV at a charge of +5, −1.45 eV at +4, −0.75 eV at +3 and 17.37 eV at −3, though perhaps on another site. So a stable charge or a level may be missing or wrong here.", "In the study in r²SCAN, the last hole at a charge of +3 is bound hardly more deeply, if at all, than one that traps itself in the perfect crystal, which gains 0.48 eV with its self-interaction avoided. So it may belong or pass to the host, and that charge may not be stable. HSE06 often makes so wide a gap too narrow, by a few tenths of an eV or, in the widest, by over 2 eV, so levels may lie further from one edge or both than is given, and one just inside the true gap may be missed."]}, "run_times": {"this_property": ["Our DFT code, r²SCAN single point (36 atoms, 24 k-points): 26 s on 4 vCPUs (AMD EPYC).", "Our DFT code, HSE06 single point with band energies (36 atoms, 12 k-points, bands at 1 k-point): 98 s on 16 vCPUs (AMD EPYC).", "Our DFT code, r²SCAN single point with band energies (36 atoms, 48 k-points, bands at 4 k-points): 15 s on 16 vCPUs (AMD EPYC).", "Our DFT code, r²SCAN DFPT Γ-point phonons, permittivity and Born charges with their ground state (36 atoms, 24 k-points, further k-points of its own for the field's response): 1.8 min on 16 vCPUs (AMD EPYC).", "pydefect, finite-size charge corrections, 25 runs: 2 to 3 s each on 4 vCPUs (AMD EPYC), summing to 67 s.", "Its runs, timed or not, include those on the perfect crystal, and the semilocal search for the defect's structures."]}}